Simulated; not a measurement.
{"formula": "RbTl2TmCl6", "space_group": "R-3", "property": "relaxed structure and formation energy", "method": {"name": "r²SCAN+rVV10", "program": "Our DFT code, and our DFT code for spin–orbit coupling"}, "notes": ["A learned potential took the relaxation's first steps, and DFT finished it. No distortion of lower symmetry was looked for, except any that an order of spins or orbitals brings, so the crystal may be unstable against one.", "The values with spin–orbit coupling rest on a further run, with no atom moved. All the others leave it out. In our tests on six compounds, our DFT code and VASP differed by 0.01 eV per atom on average in the coupling's effect on the formation energy.", "The hull is built from a list of measured and predicted phases of these elements, in the same method. Most of those were relaxed by a learned potential and then loosely by DFT, which in a few left the potential's cell as it was.", "Our list of phases has no other structure of this formula, so none was compared.", "Tm is calculated as trivalent, with its 4f electrons held in the core, so their moment and levels are left out. Its PAW file is pslibrary's, regenerated with an added f projector that was set by agreement with VASP.", "The gap in r²SCAN+rVV10 is usually too narrow, unless a real 4f level lies inside it.", "With spin–orbit coupling a gap in r²SCAN+rVV10 is usually too narrow, so it needn't be nearer the real one than the gap without."], "caution": "Some of these results are doubtful; see the notes after them.", "values": {"formation_energy_eV_per_atom": -2.037, "energy_above_hull_meV_per_atom": 24, "band_gap_eV": 4.44, "gap_is_direct": true, "least_direct_gap_eV": 4.44, "density_g_per_cm3": 4.51, "volume_Å3_per_atom": 32.28, "magnetic_order_without_4f_moments": "none", "formation_energy_with_spin_orbit_eV_per_atom": -2.001, "band_gap_with_spin_orbit_eV": 4.15, "least_direct_gap_with_spin_orbit_eV": 4.15, "dimensions_of_bonding": 3, "is_polar": false, "nearest_neighbours_Å": {"Tm–Cl": 2.59, "Rb–Cl": 3.18, "Tl–Cl": 3.21}, "neighbours": {"Rb": "6 Cl at 3.18 Å", "Tl": "6 Cl (3 at 3.21 and 3 at 3.24 Å)", "Tm": "6 Cl at 2.59 Å [TmCl₆ octahedron]", "Cl": "1 Tm at 2.59 Å, 1 Rb at 3.18 Å and 2 Tl at 3.21 and 3.24 Å"}, "shortest_distances_of_other_pairs_Å": {"Tl–Tm": 3.99}, "lowest_mixture_of_other_formulas": [{"formula": "Tl3TmCl6", "space_group": "P2_1/c", "share_of_atoms": 0.667, "formation_energy_eV_per_atom": -1.827, "structure_is_from": "OQMD"}, {"formula": "Rb3TmCl6", "space_group": "C2/c", "share_of_atoms": 0.333, "formation_energy_eV_per_atom": -2.529, "structure_is_from": "the Materials Project"}], "energy_above_that_mixture_meV_per_atom": 24}, "structure": {"cell": {"a": 8.072, "c": 17.164}, "sites": [["Rb", "3a", 0, 0, 0], ["Tl", "6c", 0, 0, 0.2674], ["Tm", "3b", 0, 0, 0.5], ["Cl", "18f", 0.0301, 0.2731, 0.5886]], "relaxed_in": "r²SCAN+rVV10", "before_relaxation": {"source": "a calculated one from the Alexandria database", "space_group": "R3", "cell": {"a": 7.851, "c": 20.054}, "sites": [["Rb", "3a", 0, 0, 0], ["Tl", "3a", 0, 0, 0.2091], ["Tl", "3a", 0, 0, 0.7174], ["Tm", "3a", 0, 0, 0.5093], ["Cl", "9b", 0.0171, 0.7461, 0.5914], ["Cl", "9b", 0.0784, 0.3656, 0.1061]]}}, "notes_on_the_results": {"notes": ["The crystal's relaxation moved far from the starting structure.", "The crystal's relaxation began in space group R3 with 10 atoms in the primitive cell, and ended within 0.03 Å of the higher symmetry of space group R-3.", "Through its 6 Cl, Tl shares a face with 1 Tm, edges with 3 Tl, and corners with 3 Tm. Through its 6 Cl, Tm shares faces with 2 Tl, and corners with 6 Tl. That count leaves out Rb.", "The formation energy is relative to bcc Rb, hcp Tl, hcp Tm (with weak ferromagnetic 5d moments in r²SCAN+rVV10; another order or stacking of that metal may lie slightly lower) and Cl₂ molecules.", "Formation energies here have false steps from one lanthanide to the next. The energy above the hull mostly cancels these steps. These calculations overstate the lanthanides' contraction. In our r²SCAN tests against measured cells, insulators' volumes were typically 2% too large with Pr or Nd and 1 to 2% too small with Dy to Tm, against 0.5% too large with Y, La or Lu. Tm's empty 4f level may really lie below the conduction band, and narrow the gap.", "No moments survive from a start with parallel spins.", "The band gap is direct, at the zone-boundary point k = (0, 0, 1.5). Here k is in the reciprocal axes of the conventional cell.", "The earlier builds can't add it with PAW files that hold 4f electrons in the core. The two runs' gaps are 4.15 eV with the coupling and 4.44 eV without it, and the gap that is given adds that change to the ground state's own."], "on_the_method": {"known_error": "On compounds with a large volume per atom in our tests, it missed measured formation enthalpies by 0.06 eV per atom and volumes by 1.7% on average. Its competing phases and elements may have used any of our builds. Put on one zero, their energies agreed within 0.13 meV per atom in nine of ten, but about one magnetic run in fifty ended in another state."}}, "run_times": {"relaxation_and_ground_state": ["The learned potential PET-OMat, first guess at the structure, which DFT may not use (10 atoms): 7 s on 4 vCPUs (Intel Xeon).", "Our DFT code, r²SCAN+rVV10 single point (10 atoms, 3×3×3 k-mesh, spin-polarised): 10 s on 4 vCPUs (AMD EPYC).", "Our DFT code, r²SCAN+rVV10 relaxation, 2 runs (10 atoms, 3×3×3 k-mesh): 5 s (2 steps) and 17 s (11 steps) on 4 vCPUs (AMD EPYC).", "Our DFT code, r²SCAN+rVV10 relaxation (10 atoms, 5×5×5 k-mesh, 2 steps): 4 s on 16 vCPUs (AMD EPYC).", "Our DFT code, r²SCAN+rVV10 single point with band energies (10 atoms, 3×3×3 k-mesh, bands at 47 k-points): 6 s on 16 vCPUs (Intel Xeon).", "Our DFT code, r²SCAN+rVV10 single point with band energies (10 atoms, 3×3×3 k-mesh, bands at 3 k-points): 3 s on 4 vCPUs (AMD EPYC).", "Our DFT code, r²SCAN+rVV10 single point with band energies (10 atoms, 3×3×3 k-mesh, bands at 8 k-points): 16 s on 4 vCPUs (Intel Xeon).", "Our DFT code, r²SCAN+rVV10+SOC single point with band energies (10 atoms, 3×3×3 k-mesh, bands at 8 k-points, with a search for the band edges over many further k-points): 77 s on 4 vCPUs (Intel Xeon).", "Together these used 12 vCPU-minutes."]}}